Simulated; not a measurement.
{"formula": "Na3Sr(O2)4", "space_group": "Fmmm", "property": "magnetic ground state among collinear orders", "method": {"name": "r²SCAN", "program": "dft", "known_error": "On oxides and halides that come out as metals without a U in our tests, it told rightly whether a magnet has a net moment or is an antiferromagnet in 25 of 44, and gave moments to 32 of 38 that have no magnetic order. Its competing phases and elements may have used any of our builds. Put on one zero, their energies agreed within 0.13 meV per atom in nine of ten, but about one magnetic run in fifty ended in another state."}, "notes": ["The moments are spins alone, and a site's is that within a sphere whose radius is about 0.4 of its atom's shortest bond.", "A label such as O1 counts that element's sites, in the structure's order.", "r²SCAN can give a metal moments that are too large, or that the real one lacks, and can choose the wrong order."], "caution": "Some of these results are doubtful; see the notes after them.", "values": {"magnetic_order": "ferromagnetic", "kind_of_order_is_decided_in_this_method": true, "net_moment_μB_per_formula_unit": 3.0, "magnetisation_T": 0.22, "site_moments_μB": {"O1": 0.27, "O2": 0.24}, "spin_polarisation_at_fermi_level_percent": -100, "whole_band_gap_of_the_insulating_spin_eV": 4.2, "list_of_orders": [{"order": "parallel spins", "energy_meV_per_magnetic_atom": 0}, {"order": "spins opposed in none of the O2–O2 pairs at 2.84 Å, all of the O1–O1 pairs at 2.85 Å and none of the O1–O2 pairs at 3.12 Å", "energy_meV_per_magnetic_atom": 7.1}, {"order": "spins opposed in none of the O2–O2 pairs at 2.84 Å, all of the O1–O1 pairs at 2.85 Å and all of the O1–O2 pairs at 3.12 Å", "energy_meV_per_magnetic_atom": 7.6}]}, "structure": {"cell": {"a": 7.977, "b": 8.421, "c": 9.552}, "sites": [["Na", "4a", 0, 0, 0], ["Na", "8f", 0.25, 0.25, 0.25], ["Sr", "4b", 0, 0, 0.5], ["O", "16m", 0, 0.081, 0.2454], ["O", "16o", 0.2401, 0.1687, 0]], "relaxed_in": "r²SCAN", "starting_structure": "a calculated one from the Alexandria database"}, "ground_state": {"method": "r²SCAN", "program": "dft", "energy_above_hull_meV_per_atom": 46}, "notes_on_the_results": {"notes": ["By their coarse meshes of k-points, the list's energies can be several meV off.", "The polarisation is averaged over about 0.1 eV, and is negative since it favours the minority spin.", "This is the lowest state found from 12 collinear starts. The list's distances and energies, per O, are from rougher runs with fewer k-points, on the structure relaxed from parallel spins. With the two compared states relaxed and with the full k-points, the best other state (spins opposed in all of the O2–O2 pairs at 2.84 Å, all of O1–O1 at 2.85 Å and half of O1–O2 at 3.12 Å) lies 5.6 meV per O higher. The list leaves out further states, from +8.6 up.", "It is a half-metal, with its gap in the majority spin. The crystal's O₂ or O₃ groups have unpaired electrons, which r²SCAN spreads into a band. The superoxides of K, Rb and Cs are really insulators (Kováčik et al., 2012, arXiv:1206.1423), and this crystal may well be one too."]}}